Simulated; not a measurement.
{"material": "amorphous Ge₂₄Se₆₂Te₁₄", "nominal_atomic_percent": {"Ge": 24.0, "Se": 62.0, "Te": 14.0}, "how_its_cells_were_made": "A learned potential (a NEP) cooled 6 melts of about 100 atoms (starting temperature 1200 K) at 0.7 K/ps, under 0.3 GPa, and another, PET-MAD, annealed them. VASP, in r²SCAN+rVV10 without spin, then relaxed each glass's atoms and volume at 0 K. The melts were cooled under a load, which was chosen to bring six trial glasses near their measured densities. So fast a quench leaves more disorder than a real glass has, and the composition may really crystallise or unmix.", "cell": "Number 1 of 6. One cell's values scatter about the glass's.", "atoms_in_the_cell": {"Ge": 24, "Se": 62, "Te": 14}, "structure": {"method": "A learned potential's quench, last relaxed in r²SCAN+rVV10 by our DFT code.", "cubic_cell_side_angstrom": 14.732, "positions_angstrom": {"Ge": [[9.71, 13.24, 0.29], [2.54, 9.75, 9.21], [11.2, 7.76, 14.14], [8.36, 7.28, 11.75], [2.79, 12.01, 11.1], [14.19, 5.28, 4.92], [3.54, 8.9, 0.49], [14.63, 2.6, 0.26], [4.44, 10.04, 3.61], [5.88, 8.13, 13.36], [0.09, 1.49, 5.55], [7.15, 7.67, 4.25], [9.88, 11.19, 8.43], [9.53, 12.9, 11.59], [13.58, 5.9, 8.46], [12.82, 5.48, 1.54], [2.51, 3.46, 4.29], [8.28, 8.08, 7.47], [4.8, 8.68, 6.87], [6.1, 2.43, 4.33], [8.88, 0.34, 2.65], [1.76, 11.83, 1.7], [4.04, 0.32, 11.84], [11.69, 3.55, 9.12]], "Se": [[9.01, 12.69, 2.49], [8.16, 11.97, 9.88], [13.66, 9.46, 9.4], [2.15, 9.77, 11.54], [13.46, 14.29, 5.65], [6.72, 9.88, 7.56], [13.52, 7.81, 13.57], [11.91, 12.29, 8.84], [5.32, 1.57, 13.44], [14.26, 7.33, 10.21], [4.56, 3.91, 3.25], [0.08, 6.78, 6.64], [10.43, 9.14, 1.19], [5.53, 10.07, 14.67], [11.89, 12.55, 14.39], [3.6, 7.71, 8.64], [10.84, 3.63, 11.34], [14.55, 6.95, 0.77], [9.22, 7.62, 5.32], [13.21, 3.25, 5.61], [6.6, 0.98, 2.54], [0.26, 11.61, 3.51], [13.16, 3.2, 2.01], [1.7, 1.52, 7.31], [5.39, 6.76, 5.63], [2.17, 3.36, 0.33], [4.04, 12.05, 2.43], [10.9, 5.5, 0.16], [6.8, 9.94, 3.67], [13.96, 3.59, 12.96], [7.93, 3.71, 5.14], [14.16, 0.25, 0.3], [7.13, 6.23, 2.37], [10.51, 8.28, 11.93], [8.45, 5.35, 10.37], [3.43, 10.26, 5.75], [9.51, 0.54, 11.62], [3.78, 7.06, 13.74], [10.29, 1.36, 4.28], [12.4, 6.42, 3.75], [9.79, 0.87, 0.52], [11.29, 5.61, 7.96], [7.7, 6.73, 13.96], [1.49, 1.45, 3.61], [5.23, 1.33, 6.23], [2.36, 3.68, 6.69], [3.51, 8.07, 2.7], [1.33, 5.37, 3.48], [0.6, 10.08, 7.86], [8.24, 12.24, 13.48], [1.52, 10.05, 0.1], [10.14, 8.8, 8.74], [14.09, 3.74, 9.3], [4.38, 12.86, 12.66], [0.83, 13.23, 10.82], [11.5, 11.64, 5.25], [12.73, 9.66, 5.78], [9.33, 11.4, 6.08], [5.41, 0.58, 9.9], [6.53, 8.67, 11.15], [11.23, 1.57, 7.91], [3.94, 11.67, 9.03]], "Te": [[4.88, 3.01, 9.59], [1.94, 3.88, 12.54], [1.55, 0.97, 11.55], [8.87, 0.71, 8.55], [5.1, 3.81, 12.35], [8.94, 4.54, 2.97], [7.29, 14.54, 6.43], [12.36, 0.06, 3.42], [12.41, 10.69, 1.51], [13.93, 9.07, 3.58], [11.95, 12.01, 11.46], [1.7, 13.89, 0.02], [11.98, 1.48, 12.1], [7.06, 5.9, 8.3]]}}, "density": {"method": "The volume that VASP's r²SCAN+rVV10 gave after the learned potential's quench.", "known_error": "It was about 4% under the measured density in 32 chalcogenide glasses and films.", "g_per_cm3": 4.38}, "thermal_conductivity": {"method": "Calculated by the harmonic theory of Allen and Feldman, in r²SCAN+rVV10 without spin, by our plane-wave PAW DFT code. That relaxed the cell's atoms again at its volume, to 0.003 eV/Å, and found its force constants by perturbation theory, at 300 eV and Γ. They were interpolated to 4×4×4 wavevectors, with the long-ranged forces of the Born charges. A mode's diffusivity sums its couplings to the others by the heat flux, and we gave that sum's delta function a Gaussian's standard deviation of 0.37 meV, which is four spacings of the lower half of the modes. The modes have Bose–Einstein statistics, and the structure is frozen at every temperature. Anharmonicity, the long free paths of sound waves, any electrons' heat and a film's interfaces are left out.", "known_error": "It usually reads low, and it failed its check on changes. For about 35 chalcogenide glasses and films at room temperature, it gave a median of about 0.75 of the measured value, and 0.6 to 1.15 for eight in ten. Most bulk selenides read about 0.7, as did Ge₂Sb₂Te₅, the best-measured film, while one laboratory's films and two Te-rich glasses mostly read high. It followed the changes among bulk Ge–Ga–Se glasses, but among like tellurides it did worse than assuming none. Other temperatures are unchecked, and many such glasses soften or crystallise below 600 K.", "at_300_k_w_per_m_k": 0.127, "along_x_y_and_z_at_300_k_w_per_m_k": [0.12, 0.113, 0.146], "by_temperature_w_per_m_k": {"100 K": 0.113, "150 K": 0.121, "200 K": 0.124, "250 K": 0.126, "300 K": 0.127, "400 K": 0.128, "500 K": 0.128, "600 K": 0.128}}, "dielectric_response": {"method": "Perturbation theory in r²SCAN+rVV10 by our DFT code, on one shifted k-point, with the ions' part from the harmonic modes at Γ. One soft mode can dominate that part in a cell.", "known_error": "These weren't checked against measurements, and defect levels in a quenched cell's gap can inflate them. In 99 chalcogenide cells the electronic constant was a median 6% above that of a method in VASP, and the static one 9%.", "electronic_dielectric_constant": 6.96, "static_dielectric_constant": 10.4, "mean_born_charges_e": {"Ge": 2.39, "Se": -1.13, "Te": 0.9}}, "run_times": ["r²SCAN+rVV10 relaxation, perturbation theory with a field and Allen–Feldman sums in our DFT code (100 atoms): 1,156 s on 16 vCPUs (AMD EPYC)."]}